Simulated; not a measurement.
{"film": "amorphous In–Ga oxide (In:Ga = 3:1)", "defect": "two H in an oxygen vacancy", "method": "Plane-wave PAW DFT in VASP 6.6.1, with the potentials In_d, Ga_d_GW, Zn, O and H, at 450 eV, in a periodic amorphous cell of about 72 metal atoms, made self-consistent at the one k-point (¼, ¼, ¼). Each run begins with a rough one in PBEsol, which in a charged cell gives a BRMIX warning, as it starts from neutral atoms. Every run is a single point at a structure that r²SCAN relaxed in our DFT code, in a cell that a learned potential had quenched. A defect's structure is a minimum from a search about one site. It needn't be the lowest there, nor its charge the stable one. The cell has one defect for about 100 O, and a uniform background cancels any charge. Its O are matched to the perfect film's by the least movement, which also names any vacant site, and a distance from the defect is from the nearest of that site and its H. r²SCAN and LAK are meta-GGAs, and HSE06 is a screened hybrid. A quadrupole coupling, as NMR sees it, is C_Q = eQV_zz/h, where V_zz is the largest principal value in size of the electric field gradient at the nucleus, with the atoms at rest and no spin. η is that tensor's asymmetry, from 0 to 1, and near 1 the sign of C_Q means little. Q is 2.85783 for ²H, −25.58 for ¹⁷O, 772 for ¹¹⁵In, 107 for ⁷¹Ga and 122 for ⁶⁷Zn, in mb (Pyykkö, Mol. Phys. 116, 1328, 2018), the last good to 8%. The cores are frozen, so their polarisation is left out. The atoms described are any H, any hydroxyl's O, the nearest metal to any H on metal and, where electrons are trapped, the nearby metal or pair of metals whose spheres gain most s electrons in r²SCAN. Beside an H, those must also match the metals that hold the electrons in our DFT code. If that leaves no O or no metal, the most changed one is added, which is that within 4 Å whose 1s level the defect moves most, up or down. In, Ga and Zn count as bonded to O within 2.65, 2.35 and 2.5 Å, and to H within 2.45, 2.2 and 2.25, and H to O within 1.3.", "film's_making": "The film is modelled by 8 cubic, periodic and stoichiometric cells of 180 atoms, with no surface and no hydrogen of their own. A learned potential cooled each from a melt, at 10 K/ps from 1,900 to 700 K, at no pressure. r²SCAN relaxed the cells to zero pressure, though a cube keeps a shear stress of about 1 GPa, and aged them: it put a vacancy (neutral, and +2) or a proton at each O, or a hydride beside each metal atom, relaxed, undid that and relaxed again, and kept any form that was over 0.04 eV lower with no O–O or metal–metal bond. A wider search can still find lower ones. A sputtered or ALD film isn't made so, and its structure may differ.", "known_errors": "Against PySCF's r²SCAN with all electrons in 11 small molecules, the gradients at In, Ga and Zn were on average 10 to 12% too small with the usual potentials, and 2 to 4% with semicore ones, which free the next s and p shells. With either they were about 4% too small at O, and 3% too large at H. In four cells of amorphous InGaZnO₄, semicore potentials raised In's by 10%, Ga's by 9% and Zn's by 4%. No value here is corrected for that. In five defects' cells with the usual potentials, a cutoff of 600 eV or four k-points moved an element's in r²SCAN by under 1% on average. No larger cell was tried, and no second code has repeated a film.", "lab_check": "Against seven measured couplings of Zn, Ga and O in crystalline oxides and hydroxides, r²SCAN's median miss was 20%, which misses our bar of 15%, LAK's 20% and HSE06's 18%. r²SCAN's were 20 to 26% too small at three Ga, 43% at the one Zn, and up to 17% too large at three O. With semicore potentials, which we tried afterwards, its median miss was 18%. We found none at In or H, or in a film.", "series": "Quadrupole couplings: pairs of H in oxygen vacancies in amorphous In–Ga oxide (In:Ga = 3:1)", "cell": {"name": "cell 5, site 89", "atoms_with_no_defect": "In54 Ga18 O108", "side_Å": 13.21, "film's_density_g/cm³": 6.51}, "charge": "0", "hydrogen_is": "two H on metals", "metals_about_the_vacant_site_in_the_perfect_film": "In4", "atoms_within_4_Å_of_the_defect_or_described_below,_by_their_numbers_in_this_cell,_xyz_in_Å": "the vacant site: -0.27 0.21 -0.87; H 179: 0.00 0.00 0.00; H 180: -0.16 0.49 -1.99; In 6: 0.76 1.54 0.58; In 10: 0.75 -1.07 -2.35; In 2: -1.40 -0.90 0.96; In 35: -1.89 1.34 -1.85; O 143: -1.07 2.17 -3.70; O 168: -0.90 1.02 2.21; O 148: 0.25 -1.90 1.77; O 139: -0.12 -0.86 -4.27; O 135: -1.04 2.69 -0.30; O 85: 0.15 -2.52 -1.09; O 96: -2.86 0.53 0.15; O 136: 2.48 0.48 1.42; O 99: -2.88 -0.16 -2.88; O 122: 1.64 2.04 -3.73; O 79: 2.63 -0.55 -1.43; O 111: 1.93 2.51 -0.89; In 44: 0.17 1.05 -5.16; O 153: -2.41 -2.32 -0.39; In 23: 3.08 1.43 -2.24; In 29: 0.41 3.68 -3.00; In 18: -2.37 2.25 1.35; In 34: 1.48 -3.26 0.34; In 49: 1.99 -1.11 2.95; In 20: -2.25 -1.38 -4.55; Ga 70: 3.84 -0.42 0.31; O 126: 1.31 3.16 1.83", "nuclei": [{"nucleus": "²H of atom 179", "is": "an H on metal", "neighbours_(and_how_many_O_each_metal_has)": "In at 1.81 Å (5 O), In at 1.92 Å (5 O); nearest O at 2.60 and 2.61 Å; H at 2.06 Å", "C_Q_MHz": {"r²SCAN": 0.055, "LAK": 0.057, "HSE06": 0.057}, "η": {"r²SCAN": 0.51, "LAK": 0.51, "HSE06": 0.49}}, {"nucleus": "²H of atom 180", "is": "an H on metal", "neighbours_(and_how_many_O_each_metal_has)": "In at 1.84 Å (4 O), In at 1.93 Å (5 O); nearest O at 2.56 and 2.65 Å; H at 2.06 Å", "C_Q_MHz": {"r²SCAN": 0.066, "LAK": 0.069, "HSE06": 0.069}, "η": {"r²SCAN": 0.14, "LAK": 0.14, "HSE06": 0.15}}, {"nucleus": "¹⁷O of atom 168", "is": "the most changed O within 4 Å", "neighbours_(and_how_many_O_each_metal_has)": "In at 2.10 Å (5 O), In at 2.18 Å (5 O), In at 2.35 Å (5 O), In at 2.38 Å (5 O)", "from_the_defect_Å": 2.6, "in_the_perfect_film": "In at 2.14 Å (5 O), In at 2.17 Å (4 O), In at 2.26 Å (6 O), In at 2.35 Å (6 O)", "moved_from_there_Å": 0.25, "in_the_perfect_film_in_r²SCAN": {"C_Q_MHz": 2.12, "η": 0.64}, "C_Q_MHz": {"r²SCAN": -1.76, "LAK": -1.62, "HSE06": -1.87}, "η": {"r²SCAN": 0.35, "LAK": 0.33, "HSE06": 0.42}}, {"nucleus": "¹¹⁵In of atom 6", "is": "the nearest metal to an H on metal", "neighbours": "O at 2.11, 2.13, 2.20, 2.30 and 2.38 Å; H at 1.81 Å; nearest metal In at 3.22 Å", "from_the_defect_Å": 1.81, "in_the_perfect_film": "O at 2.11, 2.16, 2.16, 2.19, 2.26 and 2.29 Å; nearest metal In at 3.27 Å", "moved_from_there_Å": 0.13, "in_the_perfect_film_in_r²SCAN": {"C_Q_MHz": 115, "η": 0.52}, "C_Q_MHz": {"r²SCAN": -241, "LAK": -241, "HSE06": -249}, "η": {"r²SCAN": 0.16, "LAK": 0.15, "HSE06": 0.16}}, {"nucleus": "¹¹⁵In of atom 10", "is": "the nearest metal to an H on metal", "neighbours": "O at 2.01, 2.12, 2.16 and 2.23 Å; H at 1.84 Å; nearest metal In at 3.29 Å", "from_the_defect_Å": 1.84, "in_the_perfect_film": "O at 2.02, 2.08, 2.12, 2.15 and 2.27 Å; nearest metal In at 3.29 Å", "moved_from_there_Å": 0.12, "in_the_perfect_film_in_r²SCAN": {"C_Q_MHz": -147, "η": 0.11}, "C_Q_MHz": {"r²SCAN": -189, "LAK": -186, "HSE06": -196}, "η": {"r²SCAN": 0.65, "LAK": 0.64, "HSE06": 0.63}}], "other_atoms_within_4_Å": {"columns": "the atom (and its neighbours), its distance from the defect in Å, C_Q in MHz in the perfect film in r²SCAN, the same here in r²SCAN, LAK and HSE06, and η here in r²SCAN", "rows": ["In 2 (5 O and 1 H, was 6 O) 1.92 198 -195 -192 -206 0.93", "In 35 (5 O and 1 H, was 6 O) 1.93 -114 127 126 129 0.86", "O 143 (In4) 2.56 -1.51 -1.76 -1.70 -1.84 0.46", "O 148 (In4) 2.61 -3.04 -3.15 -3.01 -3.28 0.57", "O 139 (In4) 2.65 3.20 3.07 2.95 3.17 0.41", "O 135 (In3Ga) 2.66 1.76 2.64 2.52 2.70 0.41", "O 85 (In3) 2.75 4.71 5.19 4.91 5.37 0.33", "O 96 (In4) 2.80 2.04 -2.42 -2.34 -2.47 0.53", "O 136 (In3Ga) 2.90 -1.56 -1.72 -1.64 -1.81 0.53", "O 99 (In4) 2.94 -1.51 -1.89 -1.72 -1.95 0.71", "O 122 (In4) 2.94 1.82 2.05 1.97 2.09 0.73", "O 79 (In3Ga) 3.03 -3.24 -3.28 -3.21 -3.33 0.88", "O 111 (In3) 3.11 4.00 4.78 4.51 5.01 0.15", "In 44 (6 O) 3.23 -176 -194 -191 -204 0.44", "O 153 (In4) 3.35 -2.29 -2.17 -2.12 -2.24 0.50", "In 23 (5 O) 3.38 214 209 206 220 0.48", "In 29 (6 O, was 5 O) 3.39 -300 296 294 313 0.85", "In 18 (5 O) 3.53 -250 298 296 314 0.58", "In 34 (5 O, was 6 O) 3.60 284 268 265 281 0.94", "In 49 (6 O) 3.73 93 108 105 114 0.37", "In 20 (5 O) 3.80 279 279 276 292 0.52", "Ga 70 (6 O) 3.88 13.5 13.1 13.3 13.4 0.53", "O 126 (In3Ga) 3.88 -3.47 -3.29 -3.12 -3.40 0.93"]}, "run_times": ["r²SCAN ground state, with core levels and field gradients, in VASP, 2 runs (180 to 181 atoms): 562 to 639 s each on 16 vCPUs (AMD EPYC).", "LAK ground state, with core levels and field gradients, in VASP (181 atoms): 877 s on 16 vCPUs (Intel Xeon).", "HSE06 ground state, with core levels and field gradients, in VASP (181 atoms): 3,405 s on 16 vCPUs (AMD EPYC)."]}